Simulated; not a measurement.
{"material": "amorphous Al₆₇Hf₃₃ oxide", "family": "amorphous high-κ oxides", "design": {"base": "Al", "second": "Hf", "second_percent": 33, "third": null, "third_percent": 0, "fourth": null, "fourth_percent": 0, "nitrogen": 0}, "nominal_atomic_percent": {"Al": 25.14, "Hf": 12.38, "O": 62.48}, "method": "One cell of this glass, which learned potentials quenched from the melt and DFT then relaxed. One cell's values scatter about the glass's. Springs kept the hot anions from pairing. So fast a quench leaves more disorder than a real glass has, and the composition may really crystallise or unmix. VASP then calculated the cells in r²SCAN+rVV10 at one k-point, without spin. A cell counts as relaxed if no force is over 0.15 eV/Å. A learned potential proposes how the ions follow a strain or a field, and directions in which it slides are pinned. That can leave one cell's modulus a fifth too high. The moduli are Voigt's averages, an upper bound. Neighbours are counted within 1.32 times the cation's usual distance to its three nearest anions, and their means are over the cations. The mean bond length averages each kind of bond's median. The formation energy is from the elements' crystals and molecules, whose runs had their own cutoff and k-meshes, with no correction. The electrons' responses are plain r²SCAN's. The spectrum is of independent electrons on a finer mesh, with the empty bands raised by HSE06's shift. Tauc's line is fitted where α is 30,000 to 200,000 per cm, and no gap is given where it ends well below the cells' lowest transitions. The index is at 633 nm, from ε∞ in a finite field, with that spectrum's dispersion.", "check_against_measurements": {"summary": "Against measurements on dense films and bulk glasses of oxides and oxynitrides, this method's mean error, and its root-mean-square error in a change, were: density 1% low and 5% (45 cases); Young's modulus 18% low and 21% (29 cases); index 1% high and 3% (34 cases); dielectric constant κ 3% low and 37% (76 cases); Tauc gap 13% low and 23% (31 cases, and 1 with no value). Over amorphous materials of all sorts, they were 1% high and 2% for 50 bond lengths, and 1% high and 13% for 53 coordination numbers. No formation energy or thermal conductivity was compared.", "properties": {"density": {"bar": "met", "least_change_taken_as_resolved": "12%"}, "Young's modulus": {"bar": "missed, with an error in a change of 21% (23% among films), against a bar of 11% and 64% for predicting no change", "least_change_taken_as_resolved": "26%"}, "refractive index": {"bar": "missed, with an error in a change of 4.1% among films, against a bar of 3.5% and 19% for predicting no change", "least_change_taken_as_resolved": "7%"}, "dielectric constant κ": {"bar": "missed, with an error in a change of 37% (45% among films), against a bar of 15% and 90% for predicting no change", "least_change_taken_as_resolved": "57%"}, "Tauc gap": {"bar": "missed, with an error in a change of 23%, against a bar of 9% and 39% for predicting no change", "least_change_taken_as_resolved": "26%"}, "mean bond length": {"bar": "missed, with an error in a change of 2.7% among films, against a bar of 2% and 22% for predicting no change", "least_change_taken_as_resolved": "4%"}, "mean coordination number": {"bar": "missed, with an error in a change of 13% (15% among films), against a bar of 10% and 69% for predicting no change", "least_change_taken_as_resolved": "17%"}}}, "atoms_in_the_cell": {"Al": 26, "Hf": 13, "O": 65}, "density_g_per_cm3": 5.515, "youngs_modulus_gpa": 124.566, "mean_coordination": 5.103, "mean_bond_length_angstrom": 1.927, "formation_energy_ev_per_atom": -3.378, "static_dielectric_constant": 9.876, "refractive_index": 1.814, "tauc_gap_ev": 5.965, "bulk_modulus_gpa": 87.7, "shear_modulus_gpa": 49.303, "electronic_dielectric_constant": 3.221, "hse06_gap_between_levels_at_gamma_ev": 5.491, "failures": [], "structure_from_the_learned_potential": {"cubic_cell_side_angstrom": 10.74, "positions_angstrom": {"Al": [[1.628, 1.993, 0.673], [9.794, 3.004, 4.08], [7.289, 0.223, 9.809], [0.312, 4.807, 5.526], [7.234, 1.79, 4.948], [5.115, 8.981, 2.021], [4.643, 5.113, 0.17], [5.49, 9.612, 5.042], [9.46, 4.8, 9.511], [9.067, 7.097, 6.1], [4.642, 1.756, 5.014], [5.834, 3.62, 2.757], [0.989, 7.932, 1.284], [3.535, 4.397, 6.073], [9.962, 2.063, 8.567], [1.556, 5.375, 10.609], [1.014, 10.571, 7.502], [8.462, 8.66, 1.214], [8.256, 4.072, 6.85], [3.523, 0.461, 7.244], [4.986, 2.005, 0.28], [9.999, 6.937, 3.223], [3.021, 7.581, 9.43], [2.063, 1.893, 4.201], [6.209, 6.481, 5.768], [6.916, 5.919, 9.073]], "Hf": [[1.224, 4.313, 2.558], [2.47, 9.816, 4.812], [1.839, 7.178, 6.658], [3.077, 10.28, 10.615], [5.691, 2.894, 8.21], [6.665, 6.378, 1.99], [10.037, 10.712, 0.022], [5.349, 8.593, 7.809], [9.952, 9.833, 3.926], [3.997, 6.634, 3.703], [8.776, 10.295, 7.362], [8.283, 2.82, 1.494], [10.164, 7.726, 9.102]], "O": [[4.585, 7.298, 1.846], [2.626, 7.719, 4.837], [6.136, 6.057, 10.638], [9.296, 9.999, 2.086], [0.455, 8.276, 2.93], [9.616, 3.722, 8.112], [1.937, 5.131, 6.243], [10.734, 5.511, 3.865], [6.848, 9.974, 8.149], [8.529, 1.034, 8.799], [4.994, 3.576, 10.134], [10.06, 3.332, 2.353], [3.195, 5.923, 10.184], [1.365, 7.679, 8.642], [1.928, 2.345, 2.453], [1.056, 6.165, 1.385], [6.077, 0.473, 4.858], [10.457, 1.025, 7.225], [0.135, 1.793, 10.075], [8.759, 10.522, 5.411], [10.5, 9.858, 8.813], [3.556, 7.365, 7.669], [9.282, 7.909, 4.549], [7.108, 4.35, 8.298], [4.784, 1.553, 6.886], [2.507, 10.719, 8.596], [0.206, 5.707, 9.594], [0.786, 3.164, 4.536], [6.26, 8.295, 5.859], [6.801, 8.539, 1.815], [6.154, 6.543, 3.892], [7.377, 4.457, 2.47], [10.308, 8.411, 0.295], [8.601, 6.352, 9.277], [2.731, 5.206, 3.425], [7.835, 5.812, 6.126], [10.587, 6.324, 6.507], [4.883, 4.843, 1.935], [1.593, 3.796, 0.519], [2.129, 0.663, 6.223], [0.906, 0.149, 4.011], [4.591, 10.344, 1.122], [1.079, 9.147, 6.324], [3.32, 2.968, 5.065], [9.459, 3.916, 5.541], [5.827, 1.223, 9.666], [7.328, 2.548, 6.56], [8.325, 1.071, 0.502], [3.486, 0.706, 4.116], [8.675, 3.912, 10.724], [2.326, 8.401, 0.269], [6.083, 2.306, 1.621], [5.859, 2.894, 4.34], [4.301, 4.021, 7.573], [6.125, 6.811, 7.835], [4.502, 9.03, 3.725], [8.473, 1.932, 3.734], [4.298, 8.897, 9.516], [3.272, 1.602, 0.088], [8.211, 9.472, 10.356], [9.047, 8.28, 7.411], [8.731, 6.983, 1.958], [4.189, 9.755, 6.369], [4.594, 5.721, 5.511], [1.233, 0.117, 0.763]]}}, "structure_relaxed_by_dft": {"cubic_cell_side_angstrom": 10.694, "positions_angstrom": {"Al": [[1.609, 2.003, 0.69], [9.771, 2.961, 4.051], [7.241, 0.215, 9.809], [0.298, 4.782, 5.529], [7.342, 1.553, 4.979], [5.099, 8.917, 1.959], [4.623, 5.109, 0.207], [5.396, 9.529, 4.972], [9.418, 4.789, 9.467], [9.014, 7.089, 6.072], [4.679, 1.722, 4.956], [5.847, 3.594, 2.809], [0.998, 7.951, 1.296], [3.519, 4.364, 6.032], [9.925, 2.079, 8.529], [1.552, 5.381, 10.584], [0.984, 10.537, 7.455], [8.45, 8.607, 1.184], [8.209, 4.012, 6.795], [3.484, 0.454, 7.169], [4.964, 2.023, 0.299], [10.001, 6.972, 3.24], [3.015, 7.569, 9.399], [2.057, 1.876, 4.22], [6.183, 6.44, 5.749], [6.868, 5.869, 9.015]], "Hf": [[1.221, 4.315, 2.569], [2.386, 9.746, 4.741], [1.831, 7.136, 6.64], [3.074, 10.272, 10.552], [5.664, 2.843, 8.166], [6.678, 6.336, 1.98], [9.992, 10.68, 10.689], [5.309, 8.552, 7.743], [9.816, 9.904, 3.906], [3.996, 6.6, 3.671], [8.692, 10.287, 7.36], [8.246, 2.802, 1.496], [10.102, 7.704, 9.05]], "O": [[4.594, 7.228, 1.788], [2.598, 7.659, 4.821], [6.132, 6.019, 10.595], [9.249, 9.961, 2.055], [0.493, 8.337, 2.949], [9.588, 3.73, 8.055], [1.919, 5.089, 6.253], [0.018, 5.54, 3.89], [6.791, 9.957, 8.134], [8.531, 1.017, 8.843], [4.975, 3.579, 10.098], [10.023, 3.346, 2.339], [3.188, 5.921, 10.16], [1.361, 7.675, 8.624], [1.912, 2.335, 2.465], [1.061, 6.183, 1.408], [6.023, 0.405, 4.773], [10.376, 1.032, 7.177], [0.145, 1.816, 10.038], [8.557, 10.614, 5.401], [10.452, 9.825, 8.757], [3.549, 7.322, 7.643], [9.24, 7.959, 4.543], [7.068, 4.311, 8.223], [4.786, 1.499, 6.833], [2.479, 0.003, 8.541], [0.2, 5.704, 9.571], [0.794, 3.169, 4.538], [6.211, 8.256, 5.81], [6.791, 8.49, 1.78], [6.144, 6.523, 3.873], [7.386, 4.434, 2.494], [10.278, 8.387, 0.291], [8.546, 6.331, 9.218], [2.736, 5.157, 3.459], [7.811, 5.78, 6.085], [10.525, 6.313, 6.511], [4.889, 4.809, 1.969], [1.594, 3.806, 0.542], [2.081, 0.678, 6.159], [0.827, 0.209, 4.004], [4.603, 10.315, 1.099], [1.053, 9.107, 6.292], [3.352, 2.934, 5.023], [9.399, 3.882, 5.487], [5.789, 1.216, 9.644], [7.356, 2.423, 6.569], [8.258, 1.037, 0.538], [3.461, 0.659, 4.097], [8.62, 3.878, 10.653], [2.342, 8.396, 0.289], [6.072, 2.307, 1.63], [5.949, 2.827, 4.362], [4.273, 3.97, 7.534], [6.094, 6.769, 7.769], [4.43, 8.933, 3.648], [8.52, 1.811, 3.675], [4.281, 8.891, 9.458], [3.25, 1.622, 0.096], [8.193, 9.406, 10.277], [8.979, 8.283, 7.361], [8.74, 6.965, 1.969], [4.118, 9.681, 6.308], [4.579, 5.683, 5.48], [1.222, 0.122, 0.764]]}}, "run_times": ["melt and quench on the learned potential PET-MAD-S 1.6 (with VASP's single points, to correct its pressure), 6 runs (96 to 104 atoms): 6,363 to 7,626 s each on 4 vCPUs (AMD EPYC).", "r²SCAN+rVV10 relaxation in VASP, 6 runs (96 to 104 atoms): 245 to 348 s each on 16 vCPUs (AMD EPYC, Intel Xeon).", "r²SCAN response to a field in VASP, 4 runs (96 to 104 atoms): 639 to 1,336 s each on 16 vCPUs (AMD EPYC, Intel Xeon).", "r²SCAN+rVV10 force constants in VASP, 4 runs (96 to 104 atoms): 453 to 756 s each on 16 vCPUs (AMD EPYC, Intel Xeon).", "r²SCAN+rVV10 elastic constants in VASP, 6 runs (96 to 104 atoms): 577 to 1,031 s each on 16 vCPUs (AMD EPYC, Intel Xeon).", "HSE06 levels in VASP, 4 runs (96 to 104 atoms): 126 to 203 s each on 16 vCPUs (AMD EPYC).", "r²SCAN optical spectrum in VASP, 4 runs (96 to 104 atoms): 306 to 598 s each on 16 vCPUs (AMD EPYC, Intel Xeon)."]}